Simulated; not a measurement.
{"formula": "BeGeN2", "space_group": "I-42d", "property": "electric field gradients and quadrupole couplings", "method": {"name": "r²SCAN", "program": "dft", "known_error": "In our tests on 74 crystals, 83 quadrupole couplings of various elements lay typically 10% from the measured ones, and within 25% four times in five, though small ones can be far off."}, "notes": ["The gradients are for atoms at rest. Vzz is the tensor's principal value of largest size. A coupling is the size of eQVzz/h, for the isotope's tabulated quadrupole moment Q (Stone, IAEA, INDC(NDS)-0833, 2021).", "The remaining notes are on the crystal's structure and ground state.", "The gap in r²SCAN is typically 20 to 30% too narrow, by our tests."], "values": {"sites": {"Be": {"Vzz_1e21_V_per_m2": -0.039, "asymmetry": 0.0, "isotope": "9Be", "quadrupole_coupling_size_MHz": 0.05, "highest_NQR_line_MHz": 0.025}, "Ge": {"Vzz_1e21_V_per_m2": -0.25, "asymmetry": 0.0, "isotope": "73Ge", "quadrupole_coupling_size_MHz": 1.21, "highest_NQR_line_MHz": 0.201}, "N": {"Vzz_1e21_V_per_m2": -4.13, "asymmetry": 0.73, "Vzz_axis": "at 33° to its shortest bond (to Be)", "isotope": "14N", "quadrupole_coupling_size_MHz": 2.04, "highest_NQR_line_MHz": 1.9}}}, "structure": {"cell": {"a": 4.177, "c": 8.429}, "sites": [["Be", "4a", 0, 0, 0], ["Ge", "4b", 0, 0, 0.5], ["N", "8d", 0.2321, 0.25, 0.125]], "relaxed_in": "r²SCAN", "starting_structure": "a calculated one from the Alexandria database"}, "ground_state": {"method": "r²SCAN", "program": "dft", "energy_above_hull_meV_per_atom": 0, "magnetic_order": "none"}, "notes_on_the_results": {"notes": ["By Löwdin's projections, N's p orbital along the axis of Vzz holds 1.55 electrons, and the two across it 1.39 each on average. These counts move charge from anions to cations, so they compare only between sites with like neighbours, and to about 0.03 electron. In our tests an imbalance of under 0.2 electron followed the gradient poorly."]}, "run_times": {"this_property": ["r²SCAN single point with electric field gradients (8 atoms, 600 k-points): 6 s on 4 vCPUs (AMD EPYC).", "r²SCAN single point (8 atoms, 600 k-points): 6 s on 4 vCPUs (AMD EPYC).", "Together these used 48 vCPU-seconds."]}}